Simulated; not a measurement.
{"film": "amorphous Ta₂O₅", "guest": "Sc", "charge": "+3", "method": "Plane-wave PAW DFT in our DFT code, at Γ, in fixed periodic cells with one added atom of the guest. Many starts were proposed by a learned potential, and r²SCAN found every structure here, with a cutoff of 330 eV, coarse grids and a held total spin. Energies are single points at those structures, with a free spin and the program's search for lower electronic states, in r²SCAN, r²SCAN+rVV10 and PBEsol at 570 eV, and in HSE06 and DD-PBE0 at 510 eV. (The cutoffs are smooth, and the program's warnings quote their upper ends, 10% higher.) Another method may prefer another site, spin or path than r²SCAN's. DD-PBE0 is PBE0 with 1/ε∞ of exact exchange, here 0.23. A full shell with a wide gap was tested for a magnetic state only in r²SCAN. There is no spin–orbit coupling, and no thermal or zero-point term. A cell's highest filled and lowest empty Kohn–Sham levels are given where they lie at the guest, shifted for its images, which can put them outside the gap.", "cells": "The film is modelled by 6 periodic cells, with no surface, which were chosen from 8 for a low energy and a wide gap. First the learned potential PET-MAD-S 1.6 quenched them from the melt at a median rate of about 70 K/ps, with springs to keep hot anions from pairing. r²SCAN, in an earlier build of our DFT code, then aged each by keeping whichever of over 100 local disturbances lowered it, and r²SCAN+rVV10 relaxed it to zero stress. This record uses 3 of them.", "check_against_measurements": "This film and charge haven't been checked. In the method's main check, which it missed, singly charged ions' barriers in SiO₂ and As₂Se₃ were about a quarter too low. Six looser comparisons were from 56% too low to 31% too high, and four disputed or doubtful measurements were missed by factors of 2 to 9.", "known_errors": "Cells' barriers scatter by a median 21% of their mean. A missed chain leaves a barrier too high, and a missed site too low. Searched twice as hard from another seed, 11 barriers under 2.8 eV moved by a mean of 7% (37% at worst). Higher ones are usually too high: 11 moved by a mean of 12% (39% at worst), mostly downwards. The RPA, at r²SCAN's structures, differed from 113 full shells' barriers by a mean of 4%, and VASP's r²SCAN from 14 barriers by 1%. In cells four times as large, 9 barriers at charge +1 moved by a mean of 1.4%, and 3 other saddles weren't found again. Real films have rarer and deeper traps, and other defects, than a few small cells do.", "film_alone": {"atoms_in_a_cell": {"O": 75, "Ta": 30}, "density_g_per_cm3": 7.82, "r²SCAN_permittivity_at_Γ_as_a_median_of_three_cells": {"static": 22.33, "optical": 4.35}, "gap_at_Γ_eV": {"r²SCAN": 3.74, "r²SCAN+rVV10": 3.73, "PBEsol": 3.27, "HSE06": 4.81, "DD-PBE0": 5.39}}, "definitions": "A cell's barrier is the highest top on the lowest chain of hops found that takes the guest from its lowest site to a site at least 10 Å away, and counts from the lowest site. The search, in r²SCAN, pulled the guest from the low sites in many directions, ran elastic bands between some of them, converged the saddles that mattered, and relaxed to both sides of each. The other methods were run only at the first site and r²SCAN's one or two highest tops, so they can miss their own highest. It's that atom's own barrier, with no field and no other defect. The charge is the whole cell's, and the barrier has no correction for its images. The film's strain energy is that of its atoms as they stand, with the guest taken away, over the untouched film. Its lasting change compares the last site with the first, each emptied and relaxed. Two of the film's atoms count as bonded up to 0.33 Å over their covalent radii's sum, unless both are Si, Ge, B or P and they share two or more N, O or C neighbours. A bond is listed as broken or made only if their distance also changes by over 0.5 Å, and a metal's contacts with metals, Si or Ge aren't listed.", "this_charge's_mean_energy_over_the_stablest_at_mid-gap_eV": {"r²SCAN": 0.0, "HSE06": 0.0}, "mean_barrier_eV": {"r²SCAN": 2.45, "r²SCAN+rVV10": 2.46, "PBEsol": 2.27, "HSE06": 2.47, "DD-PBE0": 2.46}, "methods_spread_percent_of_r²SCAN's": 8, "methods_agree_on_the_cells'_order": true, "rates": {"about": "log₁₀ of the rate a second of such a move, from each method's mean barrier, with an assumed prefactor of 10¹³ a second, no field, and the film and the charge unchanged. An error of 0.2 eV is 1.5 powers of ten at 400 °C.", "100 °C": {"r²SCAN": -20.1, "r²SCAN+rVV10": -20.2, "PBEsol": -17.7, "HSE06": -20.4, "DD-PBE0": -20.2, "r²SCAN's_slowest_and_fastest_cells": [-28.5, -10.2]}, "400 °C": {"r²SCAN": -5.3, "r²SCAN+rVV10": -5.4, "PBEsol": -4.0, "HSE06": -5.5, "DD-PBE0": -5.4, "r²SCAN's_slowest_and_fastest_cells": [-10.0, 0.1]}}, "by_cell": {"cell 1": {"search": "207 pulls and 7 bands met 83 sites and 23 converged saddles, in 7,151 force calls, of which the last 3,757 gained little or nothing.", "barrier_eV": {"r²SCAN": 1.72, "r²SCAN+rVV10": 1.73, "PBEsol": 1.6, "HSE06": 1.74, "DD-PBE0": 1.73}, "r²SCAN": {"lowest_site": {"film's_bonds_changed": "none", "neighbours_Å": "O 1.99, O 2.08, O 2.09, O 2.13, O 2.21, O 2.27", "guest's_Bader_charge_e": 2.14, "cell's_moment_μB": 0, "film's_strain_energy_eV": 3.9, "atoms_within_3.6_Å_of_the_guest_xyz": "O 0.61 1.49 1.18; O -0.52 -0.60 1.92; O -1.01 -1.32 -1.26; O 1.30 -1.67 -0.21; O 1.21 1.37 -1.25; O -1.25 1.74 -0.75; Ta 0.67 -2.12 -2.01; Ta 0.38 2.99 -0.17; Ta 0.60 0.82 2.98; O 1.35 -0.71 -2.89; Ta -2.47 -1.12 2.27; O -2.62 0.80 2.25"}, "highest_top": {"distance_from_the_lowest_site_Å": 6.7, "film's_bonds_changed_since_then": "none", "neighbours_Å": "O 2.02, O 2.03, O 2.06, O 2.18, O 2.26, O 2.47, O 2.77", "guest's_Bader_charge_e": 2.1, "cell's_moment_μB": 0, "film's_strain_energy_eV": 4.75, "atoms_within_3.6_Å_of_the_guest_xyz": "O 0.02 -1.13 1.68; O 1.39 -0.06 -1.48; O -1.00 1.04 -1.46; O -2.09 -0.12 0.59; O 0.88 2.08 0.03; O -1.16 -2.03 -0.80; O 1.91 0.71 1.87; Ta 0.66 2.05 -1.83; Ta -1.73 -2.18 1.07; Ta -2.97 0.60 -0.95; Ta 0.78 -0.14 3.11; O 1.06 -2.74 -1.94; O -0.66 1.04 3.34"}, "hops": [{"top_eV": 1.17, "neighbours_at_the_top_Å": "O 1.95, O 1.99, O 2.01, O 2.37, O 2.62, O 2.71", "next_site_eV": 0.07, "neighbours_there_Å": "O 2.00, O 2.00, O 2.03, O 2.05, O 2.26", "guest_moves_Å": 2.0, "film's_largest_move_Å": 0.5}, {"top_eV": 1.59, "neighbours_at_the_top_Å": "O 1.96, O 1.98, O 2.02, O 2.18, O 2.18, O 2.64", "next_site_eV": 0.98, "neighbours_there_Å": "O 1.98, O 2.04, O 2.05, O 2.17, O 2.23, O 2.24", "guest_moves_Å": 2.7, "film's_largest_move_Å": 0.4}, {"top_eV": 1.28, "neighbours_at_the_top_Å": "O 1.97, O 2.02, O 2.08, O 2.17, O 2.17, O 2.88", "next_site_eV": 0.68, "neighbours_there_Å": "O 2.00, O 2.06, O 2.08, O 2.09, O 2.09, O 2.72, O 2.83", "guest_moves_Å": 2.9, "film's_largest_move_Å": 0.7, "lesser_sites_passed": 2}, {"top_eV": 1.72, "neighbours_at_the_top_Å": "O 2.02, O 2.03, O 2.06, O 2.18, O 2.26, O 2.47, O 2.77", "next_site_eV": 1.53, "neighbours_there_Å": "O 2.05, O 2.05, O 2.11, O 2.12, O 2.18, O 2.26", "guest_moves_Å": 1.7, "film's_largest_move_Å": 0.6}, {"top_eV": 1.71, "neighbours_at_the_top_Å": "O 2.05, O 2.06, O 2.08, O 2.10, O 2.31, O 2.56, O 2.56", "next_site_eV": 0.42, "neighbours_there_Å": "O 2.05, O 2.09, O 2.13, O 2.13, O 2.33, O 2.62", "guest_moves_Å": 3.3, "film's_largest_move_Å": 0.6, "lesser_sites_passed": 2}], "film's_bonds_changed_at_the_end": "none", "lasting_change_in_the_film_eV": 0.0}}, "cell 2": {"search": "11 paths that a learned potential proposed, 666 pulls and 23 bands met 192 sites and 53 converged saddles, in 22,943 force calls, of which the last 5,183 gained little or nothing. It had gone on from a lower site that was found after it first ended.", "barrier_eV": {"r²SCAN": 3.07, "r²SCAN+rVV10": 3.08, "PBEsol": 2.78, "HSE06": 3.09, "DD-PBE0": 3.08}, "r²SCAN": {"lowest_site": {"film's_bonds_changed": {"broken": {"Ta–O": 7}, "made": {"Ta–O": 9}}, "neighbours_Å": "O 2.13, O 2.15, O 2.22, O 2.24, O 2.25, O 2.25, O 2.31", "guest's_Bader_charge_e": 2.2, "cell's_moment_μB": 0, "film's_strain_energy_eV": 3.87, "atoms_within_3.6_Å_of_the_guest_xyz": "O 0.40 -2.06 0.34; O -0.98 1.17 1.51; O 0.19 1.99 -0.97; O -1.76 0.55 -1.27; O -1.80 -1.16 0.69; O 2.08 0.52 -0.70; O 1.29 -0.01 1.91; O 1.50 2.47 1.35; Ta 0.38 1.65 2.78; Ta -2.65 -0.04 2.04; Ta -1.58 2.60 -1.46; Ta 2.08 2.53 -0.91; O 1.19 -1.59 -2.90; Ta -1.63 -3.10 0.46; O -1.06 -0.47 3.37"}, "highest_top": {"distance_from_the_lowest_site_Å": 10.8, "film's_bonds_changed_since_then": {"broken": {"Ta–O": 13}, "made": {"Ta–O": 13}}, "neighbours_Å": "O 1.97, O 2.02, O 2.05, O 2.08, O 2.48, O 2.63", "guest's_Bader_charge_e": 2.13, "cell's_moment_μB": 0, "film's_strain_energy_eV": 5.53, "atoms_within_3.6_Å_of_the_guest_xyz": "O 1.95 0.27 0.15; O -0.32 1.61 -1.18; O -1.54 0.04 1.36; O 0.52 -1.96 0.44; O -2.13 -0.25 -1.25; O 0.69 -0.31 2.52; O 0.06 -1.92 -2.29; O -1.89 -2.39 0.32; Ta -2.30 1.75 -1.07; Ta -0.40 -3.02 -0.92; Ta 1.83 -1.81 1.94; Ta -0.80 0.81 3.08; O -0.17 2.38 2.36; O -1.95 2.78 0.50; Ta 3.15 1.52 -0.51"}, "hops": [{"top_eV": 1.71, "top_is": "the highest point of a pull or a band, as no saddle converged", "neighbours_at_the_top_Å": "O 1.95, O 1.95, O 2.07, O 2.20, O 2.37, O 2.82", "next_site_eV": 0.12, "neighbours_there_Å": "O 2.10, O 2.16, O 2.16, O 2.17, O 2.19, O 2.23, O 2.66", "guest_moves_Å": 0.1, "film's_largest_move_Å": 1.0, "lesser_sites_passed": 2}, {"top_eV": 1.83, "neighbours_at_the_top_Å": "O 2.04, O 2.09, O 2.12, O 2.17, O 2.18, O 2.25", "next_site_eV": 0.92, "neighbours_there_Å": "O 2.02, O 2.02, O 2.12, O 2.19, O 2.20, O 2.29", "guest_moves_Å": 0.4, "film's_largest_move_Å": 2.5, "lesser_sites_passed": 1}, {"top_eV": 2.34, "neighbours_at_the_top_Å": "O 2.09, O 2.14, O 2.19, O 2.21, O 2.23, O 2.30, O 2.69", "next_site_eV": 0.12, "neighbours_there_Å": "O 2.10, O 2.16, O 2.17, O 2.17, O 2.20, O 2.23, O 2.64", "guest_moves_Å": 0.4, "film's_largest_move_Å": 3.4, "lesser_sites_passed": 3}, {"top_eV": 2.49, "neighbours_at_the_top_Å": "O 1.98, O 1.99, O 2.01, O 2.15, O 2.62, O 2.69", "next_site_eV": 1.39, "neighbours_there_Å": "O 2.04, O 2.09, O 2.09, O 2.16, O 2.16", "guest_moves_Å": 5.9, "film's_largest_move_Å": 1.9, "lesser_sites_passed": 8}, {"top_eV": 2.07, "neighbours_at_the_top_Å": "O 2.01, O 2.02, O 2.11, O 2.24, O 2.59, O 2.62", "next_site_eV": 1.05, "neighbours_there_Å": "O 1.97, O 2.09, O 2.11, O 2.16, O 2.25", "guest_moves_Å": 0.2, "film's_largest_move_Å": 0.8, "lesser_sites_passed": 4}, {"top_eV": 3.07, "neighbours_at_the_top_Å": "O 1.97, O 2.02, O 2.05, O 2.08, O 2.48, O 2.63", "next_site_eV": 2.43, "neighbours_there_Å": "O 2.03, O 2.08, O 2.09, O 2.09, O 2.26, O 2.30, O 2.89", "guest_moves_Å": 5.3, "film's_largest_move_Å": 1.4, "lesser_sites_passed": 6}], "film's_bonds_changed_at_the_end": {"broken": {"Ta–O": 14}, "made": {"Ta–O": 15}}, "lasting_change_in_the_film_eV": -0.23}}, "cell 3": {"search": "4 paths that a learned potential proposed, 208 pulls and 11 bands met 85 sites and 20 converged saddles, in 7,413 force calls, of which the last 3,660 gained little or nothing.", "barrier_eV": {"r²SCAN": 2.55, "r²SCAN+rVV10": 2.57, "PBEsol": 2.43, "HSE06": 2.58, "DD-PBE0": 2.58}, "r²SCAN": {"lowest_site": {"film's_bonds_changed": "none", "neighbours_Å": "O 2.00, O 2.02, O 2.06, O 2.15, O 2.21, O 2.25, O 2.81", "guest's_Bader_charge_e": 2.13, "cell's_moment_μB": 0, "film's_strain_energy_eV": 3.41, "atoms_within_3.6_Å_of_the_guest_xyz": "O -0.54 -1.64 -1.00; O -0.21 1.04 1.72; O -1.01 0.99 -1.50; O 2.05 -0.55 0.30; O -1.82 -0.85 0.93; O 1.35 1.69 -0.65; O 1.26 -0.40 -2.48; O 0.06 -1.53 2.64; Ta -1.49 -0.12 2.72; Ta 0.56 1.64 -2.59; Ta 2.85 1.46 0.42; Ta -2.48 -2.23 -0.27; Ta 0.48 -2.24 -2.48; O 2.47 1.19 2.25"}, "highest_top": {"distance_from_the_lowest_site_Å": 3.7, "film's_bonds_changed_since_then": {"broken": {"Ta–O": 1}, "made": {"Ta–O": 1}}, "neighbours_Å": "O 1.98, O 1.98, O 1.99, O 2.13, O 2.39, O 2.89", "guest's_Bader_charge_e": 2.09, "cell's_moment_μB": 0, "film's_strain_energy_eV": 4.5, "atoms_within_3.6_Å_of_the_guest_xyz": "O -1.33 -1.42 0.31; O 1.37 -1.43 -0.08; O 0.05 1.90 -0.57; O -1.39 1.04 1.22; O 2.10 0.93 0.65; O -1.52 -0.92 -2.27; Ta -2.82 -0.91 -0.74; O -2.58 1.12 -1.23; Ta 0.61 -2.95 0.84; Ta -1.80 2.58 0.05; Ta 1.81 2.60 -0.27; O 1.57 -1.58 2.36; Ta 2.89 -0.65 1.40"}, "hops": [{"top_eV": 1.54, "neighbours_at_the_top_Å": "O 1.96, O 1.97, O 2.04, O 2.14, O 2.29, O 2.90", "next_site_eV": 0.89, "neighbours_there_Å": "O 2.01, O 2.02, O 2.07, O 2.11, O 2.13", "guest_moves_Å": 2.7, "film's_largest_move_Å": 0.7}, {"top_eV": 2.55, "neighbours_at_the_top_Å": "O 1.98, O 1.98, O 1.99, O 2.13, O 2.39, O 2.89", "next_site_eV": 1.33, "neighbours_there_Å": "O 2.02, O 2.10, O 2.17, O 2.19, O 2.25, O 2.28", "guest_moves_Å": 3.3, "film's_largest_move_Å": 1.0, "lesser_sites_passed": 2}, {"top_eV": 2.21, "neighbours_at_the_top_Å": "O 2.00, O 2.04, O 2.07, O 2.15, O 2.70", "next_site_eV": 0.82, "neighbours_there_Å": "O 2.02, O 2.10, O 2.13, O 2.17, O 2.18, O 2.38, O 2.44", "guest_moves_Å": 3.7, "film's_largest_move_Å": 1.2, "lesser_sites_passed": 4}, {"top_eV": 2.48, "neighbours_at_the_top_Å": "O 1.98, O 2.07, O 2.10, O 2.12, O 2.24, O 2.46", "next_site_eV": 1.26, "neighbours_there_Å": "O 1.98, O 2.03, O 2.11, O 2.14, O 2.23, O 2.90", "guest_moves_Å": 4.2, "film's_largest_move_Å": 1.0, "lesser_sites_passed": 3}], "film's_bonds_changed_at_the_end": {"broken": {"Ta–O": 1}}, "lasting_change_in_the_film_eV": 0.0}}}, "run_times": ["further relaxations at one charge, in r²SCAN at the searches' cutoff, in our DFT code, 3 runs (106 atoms): 69 to 73 s each on one H100.", "a stretch of the search for hops, in r²SCAN at the searches' cutoff, in our DFT code, 7 runs (106 atoms): 313 to 880 s each on one H100.", "single points in r²SCAN, with the search for lower states, in our DFT code, 11 runs (105 to 106 atoms): 134 to 842 s each on 8 vCPUs (AMD EPYC 9755).", "single points in r²SCAN, then r²SCAN+rVV10, then PBEsol, with the search for lower states, in our DFT code, 8 runs (106 atoms): 161 to 262 s each on 8 vCPUs (AMD EPYC 9755).", "single points in HSE06, then DD-PBE0, with the search for lower states, in our DFT code, 8 runs (106 atoms): 17 to 24 s each on one H100.", "relaxations of the film with the guest taken out, in r²SCAN at the searches' cutoff, in our DFT code, 4 runs (105 atoms): 187 to 524 s each on 4 vCPUs (AMD EPYC 9755).", "searches for saddles and their ends with a learned potential, and not DFT, 6 runs (106 atoms): 547 to 663 s each on one shared H100.", "saddles from proposed paths, in r²SCAN at the searches' cutoff, in our DFT code, 3 runs (106 atoms): 64 to 77 s each on one H100.", "bands that could complete a lower chain, in r²SCAN at the searches' cutoff, in our DFT code (106 atoms): 54 s on one H100."]}